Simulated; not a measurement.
{"formula": "Li3PbMnO6", "space_group": "P1", "property": "magnetic ground state among collinear orders", "method": {"name": "r²SCAN", "program": "dft", "known_error": "On insulators without a U in our tests, it told rightly whether a magnet has a net moment or is an antiferromagnet in 124 of 135, missed measured ordered moments by 0.4 μB on average, and gave an order to 9 of 22 that really have none. Its competing phases and elements may have used any of our builds. Put on one zero, their energies agreed within 0.13 meV per atom in nine of ten, but about one magnetic run in fifty ended in another state."}, "notes": ["The moments are spins alone, and a site's is that within a sphere whose radius is about 0.4 of its atom's shortest bond.", "A label such as O1 counts that element's sites, in the structure's order.", "The values with spin–orbit coupling rest on a further run, with no atom moved and the spins started along c. All the others leave it out."], "caution": "Some of these results are doubtful; see the notes after them.", "values": {"magnetic_order": "antiferromagnetic", "kind_of_order_is_decided_in_this_method": true, "net_moment_μB_per_formula_unit": 0.0, "site_moments_μB": {"Mn": [1.84, -1.84], "O1": [0.07, -0.07], "O4": [0.08, -0.08], "O3": [0.05, -0.05], "O6": [0.05, -0.05]}, "with_spin_orbit": {"sizes_of_spin_moments_μB": {"Mn": 1.83}}, "without_it_on_the_same_k_points": {"sizes_of_spin_moments_μB": {"Mn": 1.84}}, "list_of_orders": [{"order": "the ground state's order (spins opposed in none of the Mn–Mn pairs at 5.13 Å, none at 5.23 Å and all at 5.48 Å)", "energy_meV_per_magnetic_atom": -3.9}, {"order": "spins opposed in all of the Mn–Mn pairs at 5.13 Å, none at 5.23 Å and none at 5.48 Å", "energy_meV_per_magnetic_atom": -2.0}, {"order": "spins opposed in none of the Mn–Mn pairs at 5.13 Å, all at 5.23 Å and all at 5.48 Å", "energy_meV_per_magnetic_atom": -1.2}, {"order": "spins opposed in all of the Mn–Mn pairs at 5.13 Å, none at 5.23 Å and all at 5.48 Å", "energy_meV_per_magnetic_atom": -0.1}, {"order": "parallel spins", "energy_meV_per_magnetic_atom": 0}]}, "structure": {"cell": {"a": 5.127, "b": 5.233, "c": 5.476, "alpha": 63.44, "beta": 62.97, "gamma": 70.06}, "sites": [["Li", "1a", 0, 0, 0], ["Li", "1a", 0.0897, 0.2622, 0.4748], ["Li", "1a", 0.3581, 0.2837, 0.9657], ["Pb", "1a", 0.707, 0.76, 0.7305], ["Mn", "1a", 0.3813, 0.6669, 0.3995], ["O", "1a", 0.0596, 0.9709, 0.3374], ["O", "1a", 0.0928, 0.4373, 0.7375], ["O", "1a", 0.3175, 0.9036, 0.6445], ["O", "1a", 0.3937, 0.4949, 0.1857], ["O", "1a", 0.6352, 0.9163, 0.061], ["O", "1a", 0.6514, 0.4556, 0.5542]], "relaxed_in": "r²SCAN", "starting_structure": "a calculated one from the Open Quantum Materials Database"}, "ground_state": {"method": "r²SCAN", "program": "dft", "energy_above_hull_meV_per_atom": 153}, "notes_on_the_results": {"notes": ["By their coarse meshes of k-points, the list's energies can be several meV off.", "The crystal's relaxation began in space group C2 with 11 atoms in the primitive cell, and didn't keep that symmetry.", "Spins are parallel out to 5.23 Å, and opposed in all of the Mn–Mn pairs at 5.48 Å and in all at 5.55 Å. The spins form alternating (001) layers, 4.6 Å apart.", "This is the lowest state found from 25 collinear starts. The list's distances and energies, per Mn, are from rougher runs with fewer k-points, on one structure close to the final one. With the two compared states relaxed and with the full k-points, this state lies 4.0 meV per Mn below parallel spins. The list leaves out further states.", "Parallel spins end 262 meV per Mn lower from a later start than from their first one, which may come from another structure, other moments or another filling of the orbitals.", "Without a U, the gap in r²SCAN of a compound with moments on an open d shell can be several times too narrow."]}}